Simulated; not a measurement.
{"formula": "Sr3Pd2P4", "space_group": "C2/m", "property": "electron–phonon coupling and superconductivity", "method": {"name": "Harmonic phonons and their coupling to the electrons by linear response in r²SCAN, without spin–orbit coupling, and then the isotropic Eliashberg equations, with an assumed μ* of 0.13, the conventional value (arXiv:cond-mat/9604124), which we take at the phonons' root mean square energy", "program": "dft", "known_error": "In our tests on 39 superconductors it gave 0.3 to 5.5 times the measured transition temperature, and typically 1.3 times, on 20 its λ was typically 1.5 times the value inferred from experiment, and a few metals that hardly superconduct, or don't, got transitions of up to 12 K."}, "notes": ["The mesh of phonons stands for a supercell 12 Å wide. The electrons' smearing of 0.4 eV, with which the phonons were calculated, can hide a weak charge-density wave. For the sums over the Fermi surface, the phonons and their coupling were interpolated onto a much denser mesh.", "Our own script gets the gap at 0 K, which is Δ and not 2Δ, from the isotropic transition by Mitrović's fit, the coherence length from that gap, and the penetration depth from λ and the plasma energy, as means over directions for a crystal without defects."], "caution": "Some of these results are doubtful; see the notes after them.", "structure": {"cell": {"a": 11.267, "b": 4.184, "c": 8.284, "beta": 96.72}, "sites": [["Sr", "2a", 0, 0, 0], ["Sr", "4i", 0.3349, 0, 0.3321], ["Pd", "4i", 0.388, 0, 0.7226], ["P", "4i", 0.0532, 0, 0.3922], ["P", "4i", 0.2777, 0, 0.9461]], "relaxed_in": "r²SCAN", "starting_structure": "a calculated one from the Alexandria database"}, "values": {"electron_phonon_coupling_lambda": 0.68, "lambda_by_the_element_that_moves": {"Sr": 0.23, "Pd": 0.16, "P": 0.29}, "three_lowest_branches_share_of_lambda_percent": 25, "most_strongly_coupled_share_of_the_zone_that_gives_half_of_lambda_percent": 39, "superconducting_temperature_K": 3.9, "superconducting_temperature_at_other_mu_star_K": {"0.10": 5.3, "0.16": 2.7}, "superconducting_temperature_anisotropic_K": 6.5, "superconducting_temperature_by_mcmillans_formula_K": 4.2, "superconducting_temperature_by_allen_and_dynes_formula_K": 4.4, "superconducting_gap_meV": 0.6, "gap_spread_percent": 140, "london_penetration_depth_nm": 79, "coherence_length_nm": 100, "sommerfeld_coefficient_with_phonon_enhancement_mJ_per_K2_per_mol_of_formula_units": 13, "states_of_both_spins_at_fermi_level_per_eV_per_atom": 0.36, "plasma_energy_eV": 3.2, "root_mean_square_fermi_speed_1e6_m_per_s": 0.49, "coupling_weighted_logarithmic_mean_phonon_energy_meV": 15, "coupling_weighted_root_mean_square_phonon_energy_meV": 19, "lambda_times_mean_square_phonon_energy_meV2": 230, "phonon_energy_below_which_half_of_lambda_lies_meV": 15, "highest_phonon_energy_meV": 47}, "ground_state": {"method": "r²SCAN", "program": "dft", "energy_above_hull_meV_per_atom": 0, "magnetic_order": "none"}, "notes_on_the_results": {"notes": ["The anisotropic transition temperature is from equations that let the gap vary over the Fermi surface, and follow the density of states away from the Fermi level. At a quarter of that temperature, the middle 90% of the states at the Fermi level have gaps of 0.40 to 1.42 meV, a spread of 140% of their mean.", "With an eighth of the points on the mesh for the Fermi surface, λ comes out 3% lower, and the transition 0.3 K lower. The full mesh's density of states is within 3% of the converged one. The phonons' own mesh wasn't refined. The phonons were calculated directly at none of the wavevectors that would double the primitive cell, so an instability there could be missed."]}, "run_times": {"this_property": ["r²SCAN single point (9 atoms, 48 k-points): 11 s on 4 vCPUs (Intel Xeon).", "r²SCAN single point (9 atoms, 480 k-points): 13 s on 16 vCPUs (Intel Xeon).", "r²SCAN relaxation, 2 runs (9 atoms): 17 s (200 k-points, 7 steps) and 27 s (480 k-points, 5 steps) on 16 vCPUs (Intel Xeon).", "r²SCAN DFPT electron–phonon coupling with its ground state, Boltzmann resistivity and Eliashberg equations (9 atoms, 243 k-points, 9-point q-mesh, 4,608-point fine k- and q-mesh): 83 min on 60 vCPUs (Intel Xeon).", "Together these used 83 vCPU-hours."]}}